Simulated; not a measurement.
{"formula": "Mg3Co3(AsO4)4", "space_group": "P2_1/c", "property": "orbital make-up of the electronic states", "method": {"name": "r²SCAN+U (U = 2.3 eV on Co), with Löwdin's projections of the states", "program": "our DFT code", "known_error": "In our tests on eleven compounds of Cr to Ni, VASP's U, which acts on other orbitals than our DFT code's, gave the d states 1 to 9 points more of the valence edge, in one made the lowest empty state another band's, and moved the d states' centre up by up to 0.4 eV and the anion's p down by up to 0.6 in the five where those were compared, while another choice of orbitals often changes a share by 10 to 60% of itself."}, "notes": ["Our DFT code projects the states on free atoms' orbitals, made orthogonal by Löwdin's method, and our own script averages over energy, so counts and shares are approximate.", "A shell's centre is the mean energy of the middle 80% of its filled states, over all its element's atoms, and its marks are the means around their 10% and 90% points. Its count includes its share of the bonds, so a formally empty shell has one too.", "What a shell has below the lowest energy that is counted, as in the 2s bands of N, O and F, is left out, so its count can be short.", "Energies are from the valence-band top, and states are counted down to −12 eV, or −17 for As 4s. A shell may have gaps between its marks, so its centre is a mean and needn't be a level. Weight in a distant band can pull a mark far out, and the centre too.", "The U lowers the filled states of the shell that it acts on and raises the empty ones, so these figures depend on its size.", "The shares of the highest filled and the lowest empty state are means over any states that are degenerate with them. Those within 0.3 eV can differ, since a flatter band nearby can outweigh that state.", "The rest of the states lies in shells that aren't named, such as most elements' outer s, or in no orbital, as between the atoms. At the lowest empty state it is so large that the named shells are a poor description. Most metals' empty p shells aren't projected on, so their neighbours' counts and shares take in part of that weight.", "The remaining notes are on the crystal's structure and ground state.", "In our tests on oxides, the gap in r²SCAN with a U missed measured ones by 0.5 eV on average, and was about as often too wide as too narrow.", "r²SCAN+U can choose the wrong magnetic order, or give one to a crystal that really has none."], "caution": "The crystal's structure or ground state is in some doubt; see the notes after the results.", "structure": {"cell": {"a": 8.397, "b": 5.074, "c": 15.932, "beta": 111.61}, "sites": [["Mg", "2a", 0, 0, 0], ["Mg", "4e", 0.3244, 0.0489, 0.2912], ["Co", "2d", 0.5, 0, 0.5], ["Co", "4e", 0.195, 0.5008, 0.3706], ["As", "4e", 0.038, 0.0128, 0.646], ["As", "4e", 0.4127, 0.5041, 0.6025], ["O", "4e", 0.0198, 0.6827, 0.6273], ["O", "4e", 0.0935, 0.1776, 0.5722], ["O", "4e", 0.1573, 0.6041, 0.8499], ["O", "4e", 0.1873, 0.0991, 0.7488], ["O", "4e", 0.2448, 0.5741, 0.5088], ["O", "4e", 0.3977, 0.5985, 0.6985], ["O", "4e", 0.4259, 0.205, 0.9081], ["O", "4e", 0.5021, 0.6986, 0.8931]], "relaxed_in": "r²SCAN+U (U = 2.3 eV on Co)", "starting_structure": "a calculated one from the Materials Project"}, "values": {"filled_shells": {"Co 3d": {"electrons_per_atom": 7.2, "centre_eV": -2.59, "lower_mark_eV": -5.3, "upper_mark_eV": -0.3}, "As 4s": {"electrons_per_atom": 0.5, "centre_eV": -9.03, "lower_mark_eV": -9.5, "upper_mark_eV": -7.3}, "As 4p": {"electrons_per_atom": 1.2, "centre_eV": -5.25, "lower_mark_eV": -6.4, "upper_mark_eV": -2.6}, "O 2p": {"electrons_per_atom": 5.1, "centre_eV": -3.09, "lower_mark_eV": -6.5, "upper_mark_eV": -1.0}}, "shares_within_0.3_eV_of_the_valence_band_top_percent": {"Co 3d": 51, "O 2p": 46, "the rest": 2}, "shares_within_0.3_eV_of_the_conduction_band_bottom_percent": {"Co 3d": 87, "O 2p": 4, "As 4s": 1, "the rest": 7}, "shares_of_the_highest_filled_state_percent": {"Co 3d": 60, "O 2p": 38, "the rest": 1}, "shares_of_the_lowest_empty_state_percent": {"Co 3d": 40, "As 4s": 9, "O 2p": 8, "the rest": 43}}, "ground_state": {"method": "r²SCAN+U", "program": "our DFT code", "energy_above_hull_meV_per_atom": 38, "magnetic_order": "antiferromagnetic"}, "notes_on_the_results": {"notes": ["The remaining notes are on the crystal's structure and ground state.", "The electrons with a U may settle in several states, and the search for others didn't end, so a lower one may have been missed."]}, "run_times": {"this_property": ["Our DFT code, r²SCAN+U single point with density of states (104 atoms, 3×3×3 k-mesh, 168-point k-mesh for the density of states, spin-polarised): 97 min on 16 vCPUs (Intel Xeon)."]}}